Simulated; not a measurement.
{"formula": "AgScCr2O8·2H2O", "space_group": "P-1", "property": "electronic permittivity and Born charges", "method": {"name": "HSE06 perturbation theory, with the ions held, on the structure from r²SCAN", "program": "dft", "known_error": "In our tests of HSE06 on 19 crystals without moments, the electronic permittivity was typically 2% from the measured one, and at worst 35% too low, but no tested crystal was molecular or hydrogen-bonded."}, "notes": ["The indices and the reflectance, at normal incidence, hold well below the gap and above the vibrations, and the polarisability is by Clausius and Mossotti's relation. A single permittivity is a mean over directions, and the single index and the reflectance follow from the mean electronic permittivity. The principal indices are listed lowest first, and the birefringence is their spread.", "Tensors have x along a and y in the plane of a and b, and a Born tensor is that of the atom at its site's listed position, with a row for each direction of the field. An element's sites are numbered in the structure's order.", "The structure's stability wasn't tested in HSE06.", "The remaining notes are on the crystal's structure and ground state.", "The gap in r²SCAN is typically 20 to 30% too narrow, by our tests."], "structure": {"cell": {"a": 5.585, "b": 6.04, "c": 7.32, "alpha": 110.95, "beta": 90.16, "gamma": 117.43}, "sites": [["Ag", "1a", 0, 0, 0], ["Sc", "1b", 0, 0, 0.5], ["Cr", "2i", 0.3647, 0.7627, 0.1825], ["O", "2i", 0.1744, 0.9201, 0.2474], ["O", "2i", 0.2196, 0.4201, 0.5613], ["O", "2i", 0.2153, 0.4786, 0.2118], ["O", "2i", 0.319, 0.0367, 0.6759], ["O", "2i", 0.3883, 0.7025, 0.9539], ["H", "2i", 0.2415, 0.493, 0.459], ["H", "2i", 0.2938, 0.5633, 0.697]], "relaxed_in": "r²SCAN", "starting_structure": "a measured one from the Crystallography Open Database"}, "values": {"electronic_permittivity": 3.64, "refractive_index": 1.91, "principal_refractive_indices": [1.848, 1.896, 1.977], "birefringence": 0.129, "reflectance_below_the_gap": 0.097, "electronic_polarisability_Å3_per_formula_unit": 22.4, "electronic_permittivity_tensor": [[3.85, -0.11, 0.11], [-0.11, 3.58, 0.05], [0.11, 0.05, 3.49]], "born_charges_e": [{"site": "Ag", "mean": 1.35, "tensor": [[1.43, -0.11, 0.2], [-0.08, 1.6, 0.03], [0.06, -0.11, 1.01]]}, {"site": "Sc", "mean": 4.69, "tensor": [[5.99, -0.06, -0.49], [0.23, 3.03, 0.86], [0.66, -0.19, 5.07]]}, {"site": "Cr", "mean": 3.58, "tensor": [[4.25, 0.02, 0.22], [-0.11, 3.39, 0.08], [0.08, 0.34, 3.08]]}, {"site": "O1", "mean": -2.05, "tensor": [[-3.51, 0.8, 1.31], [0.99, -1.04, -0.38], [0.9, -0.04, -1.61]]}, {"site": "O2", "mean": -1.39, "tensor": [[-0.91, -0.02, 0.06], [-0.03, -1.54, 0.24], [-0.08, -0.03, -1.73]]}, {"site": "O3", "mean": -1.35, "tensor": [[-0.53, 0.01, -0.04], [-0.02, -2.78, 0.48], [-0.01, 0.09, -0.76]]}, {"site": "O4", "mean": -2.08, "tensor": [[-3.27, -0.65, -1.77], [-0.76, -0.93, -0.61], [-1.66, -0.39, -2.03]]}, {"site": "O5", "mean": -1.21, "tensor": [[-0.59, -0.1, 0.44], [-0.1, -0.56, 0.51], [0.33, 0.48, -2.49]]}, {"site": "H1", "mean": 0.73, "tensor": [[0.43, 0.01, 0], [-0.06, 0.78, -0.78], [0.04, -0.4, 1.0]]}, {"site": "H2", "mean": 0.75, "tensor": [[0.42, 0.01, -0.07], [0.01, 0.35, 0.02], [0.04, 0.1, 1.5]]}]}, "ground_state": {"method": "r²SCAN", "program": "dft", "energy_above_hull_meV_per_atom": 0, "magnetic_order": "none"}, "run_times": {"this_property": ["HSE06 single point (18 atoms, 24 k-points): 13 s on 16 vCPUs (AMD EPYC).", "HSE06 DFPT permittivity and Born charges with their ground state (18 atoms, 24 k-points, further k-points of its own for the field's response): 76 s on 16 vCPUs (AMD EPYC).", "Together these used 24 vCPU-minutes."]}}